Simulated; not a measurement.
{"formula": "Cs2AgVS4", "space_group": "Fddd", "property": "relaxed structure and ground state", "method": {"name": "r²SCANh", "program": "dft", "in_general": "The crystal is relaxed with density functional theory in a plane-wave PAW code, using r²SCANh, a hybrid of r²SCAN with a tenth of exact exchange, with spin. DFT starts from a learned potential's guess (PET-MAD or PET-OMat) where that lies near the starting structure, and from the starting structure too where the guess goes far. A few collinear magnetic orders are tried wherever a moment survives, and the relaxation keeps the starting symmetry unless such an order lowers it. All this is at 0 K, for perfectly ordered crystals, without zero-point energy, spin–orbit coupling, a Hubbard U or long-range dispersion forces. Here r²SCAN relaxes each crystal first and searches its magnetic orders. r²SCANh then relaxes it again on a coarser k-mesh, and its energy is corrected to the usual mesh by the change that r²SCAN shows between the two. That leaves an error of about 2 meV per atom in an insulator, and up to 20 in a metal. Where both functionals give a crystal no moments and a gap of over 0.15 eV, and r²SCAN shows that the coarser mesh displaces its structure, that is corrected in the same way."}, "values": {"volume_Å3_per_atom": 31.66, "density_g_per_cm3": 3.63, "band_gap_eV": 2.31, "least_direct_gap_eV": 2.49, "magnetic_order": "none"}, "structure": {"origin_choice": 2, "cell": {"a": 5.864, "b": 14.134, "c": 24.444}, "sites": [["Cs", "16g", 0.125, 0.125, 0.4457], ["Ag", "8a", 0.125, 0.125, 0.125], ["V", "8b", 0.125, 0.125, 0.625], ["S", "32h", 0.0769, 0.284, 0.9271]], "relaxed_in": "r²SCANh", "starting_structure": "a measured one from the Crystallography Open Database", "before_relaxation": {"space_group": "Fddd", "origin_choice": 2, "cell": {"a": 5.846, "b": 13.943, "c": 24.241}, "sites": [["Cs", "16g", 0.125, 0.125, 0.446], ["Ag", "8a", 0.125, 0.125, 0.125], ["V", "8b", 0.125, 0.125, 0.625], ["S", "32h", 0.0788, 0.2821, 0.9278]]}}, "measured": ["Measured at an unlisted temperature: a = 5.846 Å, b = 13.943 Å and c = 24.241 Å (Tillinski et al., Zeitschrift für anorganische und allgemeine Chemie, 1998; COD 1509287). The relaxed volume is 2.5% larger. In the measured cell, the relaxed fractional coordinates put every atom within 0.04 Å of its measured place."], "notes_on_the_results": {"notes": ["Relaxed Cs₂AgVS₄: space group Fddd, 16 atoms in the primitive cell, 31.66 Å³ per atom, 3.63 g/cm³", "Neighbours: Cs has 8 S at 3.50 to 3.95 Å. Ag has 4 S at 2.52 Å and 2 V at 2.93 Å [AgS₄ tetrahedron, angles 92 to 119°]. V has 4 S at 2.16 Å and 2 Ag at 2.93 Å [VS₄ tetrahedron, angles 107 to 114°]. S has 1 V at 2.16 Å, 1 Ag at 2.52 Å (V–S–Ag 77°) and 4 Cs at 3.50 to 3.95 Å.", "Formation energy: −1.192 eV per atom, from bcc Cs (space group Im-3m), fcc Ag (space group Fm-3m), bcc V (space group Im-3m) and orthorhombic S₈ (space group Fddd).", "Magnetism: no moments.", "r²SCAN had relaxed the crystal to 31.64 Å³ per atom.", "Band gap (r²SCANh): 2.31 eV, indirect, from a point near k = (0.51, 0, 0.05) to Γ. The least direct gap is 2.49 eV, at a point near k = (0.5, 0, 0.05). On this structure r²SCAN's gap is 1.62 eV, and its least direct gap is 1.82 eV. Here k is in the reciprocal axes of the conventional cell."]}, "run_times": {"this_calculation": ["r²SCAN single point, 4 runs (16 atoms): from 7 s (15 k-points) to 26 s (80 k-points) on 4 vCPUs (AMD EPYC), summing to 66 s.", "r²SCAN relaxation (16 atoms, 20 k-points, 5 steps): 16 s on 4 vCPUs (AMD EPYC).", "r²SCANh relaxation (16 atoms, 15 k-points, 4 steps): 48 s on 16 vCPUs (AMD EPYC).", "r²SCAN single point with band energies, 3 runs (16 atoms, 20 k-points): from 7 s (bands at 29 k-points) to 9 s (bands at 60 k-points) on 16 vCPUs (AMD EPYC), summing to 24 s.", "r²SCAN single point with band energies (16 atoms, 20 k-points, bands at 15 k-points): 26 s on 4 vCPUs (AMD EPYC).", "r²SCANh single point with band energies (16 atoms, 24 k-points, bands at 2 k-points): 19 s on 32 vCPUs (AMD EPYC).", "Together these used 37 vCPU-minutes."]}}